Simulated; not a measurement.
{"formula": "Mg6Pd10Cu", "space_group": "P-31m", "property": "optical response and colour of a metal", "method": {"name": "r²SCAN", "program": "dft", "known_error": "In our tests on 21 metals, its reflectance near 633 nm missed the measured one by 4 percentage points in the median, but by 19 to 28 in copper, TiN and AuAl₂, and in an earlier test by 38 in VN."}, "notes": ["The spectrum is that of independent particles, without local fields or spin–orbit coupling. The free electrons' damping isn't calculated, but taken as 0.1 eV. The transitions between bands are smeared by 0.1 eV, and their lifetimes, which would smooth peaks and dips, are left out.", "A reflectance is a flat surface's at normal incidence, and the colour is that of its mirror reflection in daylight. They and ε are means over polarisations. The film is free-standing and has that mean ε, and the sunlight is AM1.5G. The sphere is far smaller than the wavelength, and a value for a range is a mean over photon energy.", "The lowest plasmon is taken as the first energy at which ε₁ rises through zero with an ε₂ under 2, or under 5 if that zero is sharp."], "values": {"unscreened_plasma_energy_of_free_electrons_eV": 4.91, "least_unscreened_plasma_energy_over_polarisations_eV": 4.69, "polarisation_of_plasmon_and_onset": "none, as they are those of the mean ε", "lowest_plasmon_eV": null, "interband_onset_eV": null, "reflectance_percent": {"450 nm": 52, "550 nm": 57, "633 nm": 61, "650 nm": 61}, "permittivity_at_633_nm": {"ε1": -7.3, "ε2": 14}, "interband_ε2": {"0.5 eV": 62, "0.75 eV": 42, "1 eV": 27, "1.25 eV": 23, "1.5 eV": 19, "2 eV": 14, "3 eV": 9.6, "5 eV": 4.1}, "plasmonic_quality_−ε1/ε2_at_633_nm": 0.52, "colour_CIELAB": {"L*": 80, "a*": 1, "b*": 5, "C*": 6}, "sunlight_absorbed_by_an_opaque_piece_percent": 34, "daylight_through_a_10_nm_film_percent": 33, "width_of_hyperbolic_range_eV": 0.0, "absorption_of_a_small_sphere_in_water_um2_per_um3": {"400 to 700 nm": 23, "700 to 1350 nm": 5.4}, "mean_interband_ε2_from_800_to_2500_nm": 32}, "structure": {"cell": {"a": 7.516, "c": 5.388}, "sites": [["Mg", "6k", 0.3769, 0, 0.2184], ["Pd", "2c", "1/3", "2/3", 0], ["Pd", "2d", "1/3", "2/3", 0.5], ["Pd", "6k", 0.2744, 0, 0.698], ["Cu", "1a", 0, 0, 0]], "relaxed_in": "r²SCAN", "starting_structure": "a calculated one from the Alexandria database"}, "ground_state": {"method": "r²SCAN", "program": "dft", "energy_above_hull_meV_per_atom": 104, "magnetic_order": "none"}, "notes_on_the_results": {"notes": ["The free electrons' plasma energy is 4.91 eV (5.0 across c and 4.7 along c). The mean ε₁ first rises through zero at 6.79 eV, but with an ε₂ of 2.2 that is too damped to count as a plasmon. With such a loss a zero counts only if its width is under a fifth of its energy, and this one's width is more than that energy. The mean ε has no plasmon up to 24 eV.", "The mean ε₂ of the transitions between bands is already over 1 at 0.3 eV, the lowest energy that is looked at, so no onset is given.", "The absorption of a small sphere of it in water has no strong, clear peak between 0.5 and 5 eV, but rises to 117 μm² per μm³ by 5 eV. The sphere's plasmon needs ε₁ near −3.5 and a small ε₂.", "From 6.67 eV to 6.84 eV, ε₁ is negative for one polarisation and positive for another. But to count as hyperbolic it has to be larger in size than ε₂ in both, and no such range is 0.05 eV wide. Within that stretch it comes nearest at 6.76 eV, where ε is −0.05 + 2.2i across c and 0.04 + 2.2i along c."]}, "run_times": {"this_property": ["r²SCAN single point with independent-particle optics (17 atoms, 288 k-points, 261 bands, k·p interpolation between the k-points): 15 min on 4 vCPUs (Intel Xeon)."]}}